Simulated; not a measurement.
{"formula": "Pb2MnAlO2(BO3)2", "space_group": "P2_1/c", "property": "electric field gradients and quadrupole couplings", "method": {"name": "r²SCAN+U (U = 1.7 eV on Mn)", "program": "dft", "known_error": "In our tests on 74 crystals, none a known magnet or with a U, 83 quadrupole couplings lay typically 10% from the measured ones, but small ones can be far off, and in four salts with nearly degenerate d orbitals Fe's Mössbauer splittings were mostly 1.6 to 3 times too large."}, "notes": ["The gradients are for atoms at rest. Vzz is the tensor's principal value of largest size. A coupling is the size of eQVzz/h, for the isotope's tabulated quadrupole moment Q (Stone, IAEA, INDC(NDS)-0833, 2021). A site's number counts its element's sites in the structure's order.", "Spin–orbit coupling is left out, which can move the gradients at and beside Pb. In our tests it moved some heavy elements' by next to nothing, and Bi's in Bi₂Se₃ by over half.", "We haven't compared a gradient at Pb with measurement, so the known error doesn't cover it.", "The gradients are those of the magnetic state, whose order, uneven filling of the orbitals or slight distortion can give a site a gradient or an asymmetry that the structure's symmetry forbids. Where it makes a site's atoms differ, the largest is given. An NQR line leaves out the hyperfine field of that order, which would split it.", "The remaining notes are on the crystal's structure and ground state.", "In our tests on oxides, the gap in r²SCAN with a U missed measured ones by 0.5 eV on average, and was about as often too wide as too narrow.", "r²SCAN+U can choose the wrong magnetic order, or give one to a crystal that really has none."], "caution": "Some of these results are doubtful; see the notes after them.", "values": {"sites": {"Pb": {"Vzz_1e21_V_per_m2": -23.7, "asymmetry": 0.95}, "Mn": {"Vzz_1e21_V_per_m2": -1.82, "asymmetry": 0.24, "isotope": "55Mn", "quadrupole_coupling_size_MHz": 14.6, "highest_NQR_line_MHz": 4.32}, "Al": {"Vzz_1e21_V_per_m2": -2.31, "asymmetry": 0.3, "Vzz_axis": "towards a neighbouring O", "isotope": "27Al", "quadrupole_coupling_size_MHz": 8.2, "highest_NQR_line_MHz": 2.42}, "B": {"Vzz_1e21_V_per_m2": 2.55, "asymmetry": 0.22, "isotope": "11B", "quadrupole_coupling_size_MHz": 2.5, "highest_NQR_line_MHz": 1.26}, "O1": {"Vzz_1e21_V_per_m2": 1.83, "asymmetry": 0.16, "isotope": "17O", "quadrupole_coupling_size_MHz": 1.13, "highest_NQR_line_MHz": 0.338}, "O2": {"Vzz_1e21_V_per_m2": 5.37, "asymmetry": 0.77, "isotope": "17O", "quadrupole_coupling_size_MHz": 3.33, "highest_NQR_line_MHz": 0.914}, "O3": {"Vzz_1e21_V_per_m2": 5.44, "asymmetry": 0.94, "isotope": "17O", "quadrupole_coupling_size_MHz": 3.37, "highest_NQR_line_MHz": 0.9}, "O4": {"Vzz_1e21_V_per_m2": 6.14, "asymmetry": 0.32, "isotope": "17O", "quadrupole_coupling_size_MHz": 3.8, "highest_NQR_line_MHz": 1.12}}}, "structure": {"cell": {"a": 5.922, "b": 6.993, "c": 9.924, "beta": 124.27}, "sites": [["Pb", "4e", 0.094, 0.0668, 0.3593], ["Mn", "2a", 0, 0, 0], ["Al", "2b", 0.5, 0, 0], ["B", "4e", 0.5025, 0.7195, 0.2377], ["O", "4e", 0.1484, 0.098, 0.8897], ["O", "4e", 0.2242, 0.1694, 0.1868], ["O", "4e", 0.3685, 0.6653, 0.3092], ["O", "4e", 0.3753, 0.6825, 0.5941]], "relaxed_in": "r²SCAN+U (U = 1.7 eV on Mn)", "starting_structure": "a calculated one from the Materials Project"}, "ground_state": {"method": "r²SCAN+U", "program": "dft", "energy_above_hull_meV_per_atom": 0, "magnetic_order": "ferromagnetic"}, "notes_on_the_results": {"notes": ["By Löwdin's projections, Al's p orbital along the axis of Vzz holds 0.45 electrons, and the two across it 0.42 each on average. These counts move charge from anions to cations, so they compare only between sites with like neighbours, and to about 0.03 electron. In our tests an imbalance of under 0.2 electron followed the gradient poorly.", "Where the asymmetry is near 1, Vzz's sign and axis say little.", "The remaining notes are on the crystal's structure and ground state.", "The electrons with a U may settle in several states, and this is the lowest that a search found in this cell."]}, "run_times": {"this_property": ["r²SCAN+U single point with electric field gradients (28 atoms, 128 k-points, spin-polarised): 46 s on 16 vCPUs (Intel Xeon).", "r²SCAN+U single point (28 atoms, 128 k-points, spin-polarised): 2.1 min on 16 vCPUs (Intel Xeon).", "Together these used 46 vCPU-minutes."]}}